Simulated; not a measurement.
{"formula": "Na2Cr2TiS6", "space_group": "C2/m", "property": "magnetic ordering temperature, exchange couplings and magnons", "method": {"name": "r²SCAN fit to collinear orders' energies, with a classical Monte Carlo", "program": "The DFT code and UppASD 6.0.2", "known_error": "On insulators in our tests, it came within a quarter of the measured ordering temperature for 8 of 17, and was mostly too high."}, "notes": ["The couplings are from the energies of collinear orders, with the relaxed crystal held. 16 runs were made, in cells of up to 22 atoms. The k-meshes have 24 to 48 points.", "The Curie–Weiss temperature is much rougher than an ordering temperature, and can have the wrong sign where couplings compete.", "A coupling's neighbours are the number of such pairs that an atom of its first site has, on average.", "With the same couplings, quantum spins S would have mean-field and Curie–Weiss temperatures (S + 1)/S times as large as these classical ones.", "For Cr, Mn, Fe and Ni, r²SCAN's couplings are about 1.2 to 2.2 times too strong (judging by Alaei et al., arXiv:2504.15764). Classical spins order too low, which partly hides that in the temperature.", "The remaining notes are on the crystal's structure and ground state.", "r²SCAN can choose the wrong magnetic order, or give one to a crystal that really has none."], "caution": "Some of these results are doubtful; see the notes after them.", "structure": {"cell": {"a": 6.066, "b": 10.448, "c": 6.987, "beta": 106.52}, "sites": [["Na", "4g", 0, 0.1668, 0], ["Cr", "4h", 0, 0.3342, 0.5], ["Ti", "2c", 0, 0, 0.5], ["S", "4i", 0.2675, 0, 0.2967], ["S", "8j", 0.2343, 0.1683, 0.7006]], "relaxed_in": "r²SCAN", "starting_structure": "a calculated one from the Alexandria database"}, "values": {"neel_temperature_K": 34, "mean_field_temperature_K": 87, "curie_weiss_temperature_K": 14, "model_keeps_the_order": true, "magnon_bandwidth_meV": 21, "fastest_magnon_speed_km_per_s": 4.4, "mean_spins_with_what_they_induce_μB": {"Cr": 3.0}, "chief_couplings": [{"pair": "Cr–Cr", "distance_Å": 3.47, "neighbours": 1, "spins": "opposed", "J_meV": -2.6}, {"pair": "Cr–Cr", "distance_Å": 3.51, "neighbours": 2, "spins": "parallel", "J_meV": 5.9}, {"pair": "Cr–Cr", "distance_Å": 6.04, "neighbours": 4, "spins": "opposed", "J_meV": 0.6}, {"pair": "Cr–Cr", "distance_Å": 6.07, "neighbours": 2, "spins": "parallel", "J_meV": 0.7}, {"pair": "Cr–Cr", "distance_Å": 6.98, "neighbours": 1, "spins": "opposed", "J_meV": -9.1}]}, "ground_state": {"method": "r²SCAN", "program": "dft", "energy_above_hull_meV_per_atom": 0, "magnetic_order": "antiferromagnetic"}, "notes_on_the_results": {"notes": ["They are fitted to E = −Σ J e·e over pairs of unit vectors, so a positive J favours parallel spins. There are 7 couplings, out to 7.0 Å, which take in those of longer bonds. Of the couplings, 2 are too small to tell from none, and taken as none. The fit has no separate term for one bond within that reach, at 6.99 Å, so its coupling is either missing or taken in by others. The fit misses the energies by 0.09 meV per spin, where those energies span 23 meV per spin.", "All of one atom's couplings add up to: Cr +22.5 meV. In such a sum each counts as positive where it favours this order. In the model, parallel spins lie 9.4 meV per spin above this order, with the structure held.", "In the model this order is stable against every small turn, so no spiral, canting or other order lies lower.", "In one direction its order has next to no stiffness, since its layers or chains are hardly coupled or since couplings cancel, and a lone layer or chain of such spins never quite orders. So the Monte Carlo's figure is only an estimate: the temperature at which the order spreads across the finite sample that was simulated, or across one of its layers. Whether and where the real crystal orders would depend on its anisotropy and on quantum fluctuations, which are left out.", "The magnons are from linear spin-wave theory without anisotropy. The long waves' speed in the slowest direction couldn't be settled.", "The remaining notes are on the crystal's structure and ground state.", "Without a U, the gap in r²SCAN of a compound with moments on an open d shell can be several times too narrow."]}, "run_times": {"this_property": ["r²SCAN single point, 11 runs (22 atoms, spin-polarised): from 6 s to 18 s (both of those: 24 k-points) on 16 vCPUs, summing to 2.0 min.", "r²SCAN single point, 5 runs (spin-polarised): from 7 s (11 atoms, 48 k-points) to 16 s (22 atoms, 24 k-points) on 4 vCPUs (AMD EPYC), summing to 58 s.", "UppASD, classical Heisenberg Monte Carlo temperature scan with the model's ground state and spin waves (4 spins and 20 couplings per cell, supercells of some thousands of spins): 34 s on 16 vCPUs (AMD EPYC).", "Together these used 44 vCPU-minutes."]}}